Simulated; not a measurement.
{"formula": "Ce2PS", "space_group": "I4_1/amd", "property": "electric field gradients and quadrupole couplings", "method": {"name": "r²SCAN", "program": "dft", "known_error": "In our tests on 74 crystals, none a known magnet or with a U, 83 quadrupole couplings lay typically 10% from the measured ones, but small ones can be far off, and in four salts with nearly degenerate d orbitals Fe's Mössbauer splittings were mostly 1.6 to 3 times too large."}, "notes": ["The gradients are for atoms at rest. Vzz is the tensor's principal value of largest size. A coupling is the size of eQVzz/h, for the isotope's tabulated quadrupole moment Q (Stone, IAEA, INDC(NDS)-0833, 2021).", "Spin–orbit coupling is left out, which can move the gradients at and beside Ce. In our tests it moved some heavy elements' by next to nothing, and Bi's in Bi₂Se₃ by over half.", "The gradients are those of the magnetic state, whose order, uneven filling of the orbitals or slight distortion can give a site a gradient or an asymmetry that the structure's symmetry forbids. Where it makes a site's atoms differ, the largest is given. An NQR line leaves out the hyperfine field of that order, which would split it.", "The remaining notes are on the crystal's structure and ground state.", "r²SCAN leaves the 4f electron of trivalent Ce at the Fermi level, which can make an insulator a metal. A partly filled 4f shell has several states in r²SCAN, and a calculation can end in one that is up to 0.1 eV per atom above the lowest.", "r²SCAN can give a metal moments that are too large, or that the real one lacks, and can choose the wrong order."], "caution": "Some of these results are doubtful; see the notes after them.", "structure": {"origin_choice": 2, "cell": {"a": 5.879, "c": 11.773}, "sites": [["Ce", "8e", 0, 0.25, 0.1226], ["P", "4a", 0, 0.75, 0.125], ["S", "4b", 0, 0.25, 0.375]], "relaxed_in": "r²SCAN", "starting_structure": "a calculated one, made by putting other elements into a structure from the Materials Project or the Crystallography Open Database and relaxing it with the learned potential PET-OMat"}, "values": {"sites": {"Ce": {"Vzz_1e21_V_per_m2": null}, "P": {"Vzz_1e21_V_per_m2": -0.53, "asymmetry": 0.0}, "S": {"Vzz_1e21_V_per_m2": 0.43, "asymmetry": 0.0, "Vzz_axis": "along c (towards a neighbouring Ce)", "isotope": "33S", "quadrupole_coupling_size_MHz": 0.716, "highest_NQR_line_MHz": 0.358}}}, "ground_state": {"method": "r²SCAN", "program": "dft", "energy_above_hull_meV_per_atom": 0, "magnetic_order": "antiferromagnetic", "kind_of_order_is_decided_in_this_method": false}, "notes_on_the_results": {"notes": ["In 10²¹ V/m², Vzz comes out as −6.59 (asymmetry 0.84) at Ce. That isn't given as a value, since the f shell may be partly filled, and this calculation can't be relied on for which of its orbitals are filled.", "By Löwdin's projections, S's p orbital along the axis of Vzz holds 1.56 electrons, and the two across it 1.56 each on average. These counts move charge from anions to cations, so they compare only between sites with like neighbours, and to about 0.03 electron. In our tests an imbalance of under 0.2 electron followed the gradient poorly.", "At P, a coarser mesh of k-points may change the gradient by up to a quarter, or by 0.04 × 10²¹ V/m² where it is small.", "Where the asymmetry is near 1, Vzz's sign and axis say little.", "The remaining notes are on the crystal's structure and ground state.", "The magnetic order is undecided, since the lowest states are too close to rank with confidence."]}, "run_times": {"this_property": ["r²SCAN single point with electric field gradients, 2 runs (8 atoms, spin-polarised): 85 s (972 k-points) and 2.6 min (2,025 k-points) on 16 vCPUs (Intel Xeon).", "r²SCAN single point (8 atoms, 432 k-points, spin-polarised): 3.0 min on 4 vCPUs (Intel Xeon).", "Together these used 76 vCPU-minutes."]}}